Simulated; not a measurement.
{"formula": "AgZn2AlSe4", "space_group": "I-42m", "property": "band gap under pressure", "method": {"name": "r²SCAN, from cells of slightly less and more volume with the shape and atoms relaxed, at 0 K", "program": "dft", "known_error": "In our tests of r²SCAN on nine mostly stiff crystals without moments, the gap's dE/d ln V was on average 1.0 eV from the measured one and its dE/dP 7 meV per GPa, though a soft crystal's error per GPa can be many times that."}, "notes": ["The remaining notes are on the crystal's structure and ground state.", "r²SCAN puts Cu's and Ag's filled d levels too high, so such a compound's gap is typically 0.6 to 1.1 eV too narrow, and can close."], "structure": {"cell": {"a": 5.814, "c": 11.204}, "sites": [["Ag", "2a", 0, 0, 0], ["Zn", "4d", 0, 0.5, 0.25], ["Al", "2b", 0, 0, 0.5], ["Se", "8i", 0.2328, 0.2328, 0.3714]], "relaxed_in": "r²SCAN", "starting_structure": "a calculated one, made by putting other elements into a structure from the Materials Project or the Crystallography Open Database and relaxing it with the learned potential PET-OMat"}, "values": {"gap_slope_with_pressure_meV_per_GPa": 61.8, "gap_slope_with_log_volume_eV": -3.88, "least_direct_gap_slope_with_log_volume_eV": -3.88, "hydrostatic_bulk_modulus_GPa": 62.8}, "ground_state": {"method": "r²SCAN", "program": "dft", "energy_above_hull_meV_per_atom": 10, "band_gap_eV": 1.66, "magnetic_order": "none"}, "notes_on_the_results": {"notes": ["With 2% less and more volume (steps of 0.02 in ln V), and the shape and atoms relaxed, the pressure changes by +1.31 and −1.20 GPa, which is a bulk modulus of 62.8 GPa. Each 1% of volume changes a by 0.33% and c by 0.34%.", "The r²SCAN gap changes by +79 meV when squeezed and by −76 meV when stretched, so dE/d ln V is −3.88 eV and dE/dP is 61.8 meV per GPa.", "The gap stays direct, so the least direct gap has nearly the same slope."]}, "run_times": {"this_property": ["r²SCAN relaxation in a fixed cell, 5 runs (8 atoms, 200 k-points): from 12 s (1 step) to 17 s (2 steps) on 4 vCPUs (AMD EPYC), summing to 79 s.", "r²SCAN single point with band energies, 3 runs (8 atoms, 75 k-points, bands at 37 k-points): 8 s each on 4 vCPUs (AMD EPYC), summing to 24 s.", "Together these used 6.9 vCPU-minutes."]}}